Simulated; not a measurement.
{"material": "β-AlIn₀.₅Ga₀.₅O₃/β-Al₀.₂₅Ga₁.₇₅O₃ on β-Al₀.₂₅Ga₁.₇₅O₃(010)", "family": "junctions of β-Ga₂O₃'s alloys", "design": {"substrate": "beta-Al0.25Ga1.75O3", "face": "010", "first": "beta-AlIn0.5Ga0.5O3", "second": "beta-Al0.25Ga1.75O3"}, "junction": "β-AlIn₀.₅Ga₀.₅O₃/β-Al₀.₂₅Ga₁.₇₅O₃ on β-Al₀.₂₅Ga₁.₇₅O₃(010)", "structure": "β-gallia", "substrate": "β-Al₀.₂₅Ga₁.₇₅O₃", "face": "(010)", "method": {"program": "dft", "version": "0.2.0 for most permittivities and relaxations of superlattices", "settings": "PAW at 520 eV. Each layer is relaxed in r²SCAN as a strained bulk crystal. Its band edges are those of a dielectric-dependent hybrid, which is PBE0 with its share of exact exchange set once to the inverse of the layer's electronic permittivity in r²SCAN. r²SCAN adds the shifts from a finer k-mesh and from spin–orbit coupling. The potentials at the atoms of an r²SCAN superlattice line up the two layers, whose middles are held while the interfaces relax, and the barriers are the mean of its two interfaces'."}, "check_against_measurements": {"summary": "The barrier for electrons was compared with 10 measured junctions of β-(Al,Ga)₂O₃ on β-Ga₂O₃ (Bhuiyan et al., 2020, 2021 and 2023; Wakabayashi et al., 2018), each a valence offset from photoemission plus measured gaps, with up to 52% Al, which was rounded to eighths. Its mean error was 0.07 eV in a value and 0.12 eV in a change between two junctions, but nine of the ten come from one laboratory and are uncertain by 0.15 to 0.2 eV, and four are on (100), which isn't offered here since its calculated value depends by up to 0.2 eV on where the alloy's cell is cut. The barrier for holes, on which the type of alignment rests, failed its check, and the face's effect, alloys with In or more Al, other substrates and the gaps are unchecked.", "properties": {"barrier for electrons": {"bar": "met", "least_change_taken_as_resolved": "0.2 eV"}}, "failed": {"barrier for holes": "an error in a change of 0.133 eV, against a bar of 0.06 and 0.125 for predicting no change"}}, "warnings": "An alloy is one small ordered cell, the interfaces are undoped, and the atoms don't vibrate. Whether a layer could be grown, or would relax its strain, separate or take another structure, is untested.", "definitions": "The barrier for electrons is the second layer's conduction edge less the first's, and that for holes is the first's valence edge less the second's. Of the four methods, the last is the result, and the only one that the check against measurements speaks of. The substrate only sets the lattice in the plane. Strain is positive under tension, against a lattice that in an alloy is interpolated linearly between calculated ones.", "barriers_from_the_first_layer_into_the_second_eV": {"r²SCAN": {"electrons": 0.211, "holes": 0.034}, "HSE06": {"electrons": 0.287, "holes": 0.039}, "dielectric-dependent hybrid": {"electrons": 0.236, "holes": -0.082}, "that hybrid with spin–orbit coupling": {"electrons": 0.236, "holes": -0.082}}, "calculated_alignment": "between straddling and staggered, as one barrier is under 0.1 eV", "layers": [{"material": "β-AlIn₀.₅Ga₀.₅O₃", "is_an_ordered_model_of_an_alloy": true, "strains_along_the_cell_vectors_in_the_plane_percent": [-0.58, -1.59], "principal_strains_in_the_plane_percent": [-2.2, -0.33], "strain_along_the_growth_percent": 1.27, "mean_bonds_A": {"In–O": 2.126, "Al–O": 1.972, "Al–O in tetrahedra": 1.785, "Ga–O in tetrahedra": 1.829}, "electronic_permittivity_r2scan": 3.44, "share_of_exact_exchange": 0.291, "orbitals_of_the_edges_r2scan": {"valence": {"O 2p": 0.968, "Al 3p": 0.019}, "conduction": {"O 2s": 0.267, "O 2p": 0.132, "In 5s": 0.216, "In 5p": 0.022, "Al 3s": 0.104, "Al 3p": 0.01, "Ga 4s": 0.24, "Ga 4p": 0.01}}, "gap_eV": {"r²SCAN": 2.965, "HSE06": 4.024, "dielectric-dependent hybrid": 5.155, "that hybrid with spin–orbit coupling": 5.156}, "structure_before_relaxing_A": {"symbols": ["O", "O", "O", "O", "O", "O", "O", "O", "O", "O", "O", "O", "In", "In", "Al", "Al", "Al", "Al", "Ga", "Ga"], "cell": [[5.785, 0.0, 0.0], [-2.9179, 11.843862, 0.0], [0.0, 0.0, 3.091609]], "positions": [[0.154896, 1.954237, 0.0], [2.752158, 2.048988, 0.0], [0.039466, 5.874555, 0.0], [2.827633, 5.969306, 0.0], [0.114941, 9.794874, 0.0], [2.712203, 9.889625, 0.0], [4.286583, 0.047375, 1.545804], [1.573892, 3.872943, 1.545804], [4.171153, 3.967694, 1.545804], [-1.304054, 7.876168, 1.545804], [1.293208, 7.970919, 1.545804], [-1.419484, 11.796486, 1.545804], [2.976424, 4.026913, 0.0], [-0.109324, 7.816949, 0.0], [1.349626, 1.895018, 1.545804], [1.517474, 9.948844, 1.545804], [4.336464, 1.065948, 0.0], [-1.469364, 10.777914, 0.0], [-0.010414, 4.855983, 1.545804], [2.877514, 6.987878, 1.545804]]}, "structure_after_relaxing_A": {"symbols": ["O", "O", "O", "O", "O", "O", "O", "O", "O", "O", "O", "O", "In", "In", "Al", "Al", "Al", "Al", "Ga", "Ga"], "cell": [[5.785, 0.0, 0.0], [-2.9179, 11.843862, 0.0], [0.0, 0.0, 3.106846]], "positions": [[0.160501, 1.72873, 0.0], [2.71066, 1.794949, 0.0], [0.06452, 5.763288, 0.0], [2.80258, 6.080573, 0.0], [0.156439, 10.048913, 0.0], [2.706598, 10.115132, 0.0], [4.316988, 0.12391, 1.553423], [1.453603, 3.632158, 1.553423], [4.282529, 3.812964, 1.553423], [-1.415429, 8.030898, 1.553423], [1.413497, 8.211704, 1.553423], [-1.449889, 11.719952, 1.553423], [2.924389, 3.939276, 0.0], [-0.05729, 7.904585, 0.0], [1.286332, 1.694233, 1.553423], [1.580768, 10.149629, 1.553423], [4.327314, 0.985508, 0.0], [-1.460214, 10.858353, 0.0], [0.009222, 4.766872, 1.553423], [2.857878, 7.076989, 1.553423]]}}, {"material": "β-Al₀.₂₅Ga₁.₇₅O₃", "is_an_ordered_model_of_an_alloy": true, "strains_along_the_cell_vectors_in_the_plane_percent": [0.0, 0.0], "principal_strains_in_the_plane_percent": [0.0, 0.0], "strain_along_the_growth_percent": -0.18, "mean_bonds_A": {"Al–O": 1.942, "Ga–O": 1.993, "Ga–O in tetrahedra": 1.843}, "electronic_permittivity_r2scan": 3.66, "share_of_exact_exchange": 0.273, "orbitals_of_the_edges_r2scan": {"valence": {"O 2p": 0.985, "Ga 4p": 0.005, "Ga 3d": 0.006}, "conduction": {"O 2s": 0.314, "O 2p": 0.026, "Al 3s": 0.039, "Ga 4s": 0.607, "Ga 4p": 0.013}}, "gap_eV": {"r²SCAN": 3.211, "HSE06": 4.351, "dielectric-dependent hybrid": 5.309, "that hybrid with spin–orbit coupling": 5.31}, "structure_before_relaxing_A": {"symbols": ["O", "O", "O", "O", "O", "O", "O", "O", "O", "O", "O", "O", "Al", "Ga", "Ga", "Ga", "Ga", "Ga", "Ga", "Ga"], "cell": [[5.785, 0.0, 0.0], [-2.9179, 11.843862, 0.0], [0.0, 0.0, 3.023]], "positions": [[0.154896, 1.954237, 0.0], [2.752158, 2.048988, 0.0], [0.039466, 5.874555, 0.0], [2.827633, 5.969306, 0.0], [0.114941, 9.794874, 0.0], [2.712203, 9.889625, 0.0], [4.286583, 0.047375, 1.5115], [1.573892, 3.872943, 1.5115], [4.171153, 3.967694, 1.5115], [-1.304054, 7.876168, 1.5115], [1.293208, 7.970919, 1.5115], [-1.419484, 11.796486, 1.5115], [2.976424, 4.026913, 0.0], [-0.109324, 7.816949, 0.0], [1.349626, 1.895018, 1.5115], [1.517474, 9.948844, 1.5115], [4.336464, 1.065948, 0.0], [-1.469364, 10.777914, 0.0], [-0.010414, 4.855983, 1.5115], [2.877514, 6.987878, 1.5115]]}, "structure_after_relaxing_A": {"symbols": ["O", "O", "O", "O", "O", "O", "O", "O", "O", "O", "O", "O", "Al", "Ga", "Ga", "Ga", "Ga", "Ga", "Ga", "Ga"], "cell": [[5.785, 0.0, 0.0], [-2.9179, 11.843862, 0.0], [0.0, 0.0, 3.017484]], "positions": [[0.157082, 1.990999, 0.0], [2.77587, 2.116999, 0.0], [0.026928, 5.853687, 0.0], [2.831387, 5.894978, 0.0], [0.114387, 9.785463, 0.0], [2.722528, 9.902598, 0.0], [4.29579, 0.057468, 1.508742], [1.608932, 3.893944, 1.508742], [4.114843, 3.992403, 1.508742], [-1.323788, 7.848258, 1.508742], [1.297678, 7.954128, 1.508742], [-1.413045, 11.827394, 1.508742], [2.962351, 4.040322, 0.0], [-0.109235, 7.778723, 0.0], [1.374997, 1.91109, 1.508742], [1.513877, 9.958215, 1.508742], [4.33982, 1.100389, 0.0], [-1.459147, 10.781283, 0.0], [-0.02691, 4.808947, 1.508742], [2.86665, 6.941329, 1.508742]]}}], "superlattice": {"thicknesses_A": {"β-Al₀.₂₅Ga₁.₇₅O₃": 10.6, "β-AlIn₀.₅Ga₀.₅O₃": 10.9}, "atoms_held": [2, 5, 9, 12, 16, 19, 22, 25, 29, 32, 36, 39, 44, 47, 50, 53, 58, 61, 64, 67, 71, 74, 78, 81, 85, 88, 93, 96, 100, 103, 107, 110, 113, 116, 121, 124, 127, 130, 135, 138], "structure_before_relaxing_A": {"symbols": ["O", "O", "O", "O", "O", "O", "O", "O", "O", "O", "O", "O", "O", "O", "O", "O", "O", "O", "O", "O", "O", "O", "O", "O", "O", "O", "O", "O", "O", "O", "O", "O", "O", "O", "O", "O", "O", "O", "O", "O", "O", "O", "Al", "Al", "Al", "Al", "Ga", "Ga", "Ga", "Ga", "Ga", "Ga", "Ga", "Ga", "Ga", "Ga", "Ga", "Ga", "Ga", "Ga", "Ga", "Ga", "Ga", "Ga", "Ga", "Ga", "Ga", "Ga", "Ga", "Ga", "O", "O", "O", "O", "O", "O", "O", "O", "O", "O", "O", "O", "O", "O", "O", "O", "O", "O", "O", "O", "O", "O", "O", "O", "O", "O", "O", "O", "O", "O", "O", "O", "O", "O", "O", "O", "O", "O", "O", "O", "O", "O", "In", "In", "In", "In", "In", "In", "In", "Al", "Al", "Al", "Al", "Al", "Al", "Al", "Al", "Al", "Al", "Al", "Al", "Al", "Al", "Ga", "Ga", "Ga", "Ga", "Ga", "Ga", "Ga"], "cell": [[5.785, 0.0, 0.0], [-2.9179, 11.843862, 0.0], [0.0, 0.0, 21.435155]], "positions": [[0.157082, 1.990999, 0.0], [0.157082, 1.990999, 3.017484], [0.157082, 1.990999, 6.034968], [0.157082, 1.990999, 9.052452], [2.77587, 2.116999, 3.017484], [2.77587, 2.116999, 6.034968], [2.77587, 2.116999, 9.052452], [0.026928, 5.853687, 0.0], [0.026928, 5.853687, 3.017484], [0.026928, 5.853687, 6.034968], [0.026928, 5.853687, 9.052452], [2.831387, 5.894978, 3.017484], [2.831387, 5.894978, 6.034968], [2.831387, 5.894978, 9.052452], [0.114387, 9.785463, 0.0], [0.114387, 9.785463, 3.017484], [0.114387, 9.785463, 6.034968], [0.114387, 9.785463, 9.052452], [2.722528, 9.902598, 3.017484], [2.722528, 9.902598, 6.034968], [2.722528, 9.902598, 9.052452], [4.29579, 0.057468, 1.508742], [4.29579, 0.057468, 4.526226], [4.29579, 0.057468, 7.54371], [1.608932, 3.893944, 1.508742], [1.608932, 3.893944, 4.526226], [1.608932, 3.893944, 7.54371], [1.608932, 3.893944, 10.561194], [4.114843, 3.992403, 1.508742], [4.114843, 3.992403, 4.526226], [4.114843, 3.992403, 7.54371], [-1.323788, 7.848258, 1.508742], [-1.323788, 7.848258, 4.526226], [-1.323788, 7.848258, 7.54371], [-1.323788, 7.848258, 10.561194], [1.297678, 7.954128, 1.508742], [1.297678, 7.954128, 4.526226], [1.297678, 7.954128, 7.54371], [-1.413045, 11.827394, 1.508742], [-1.413045, 11.827394, 4.526226], [-1.413045, 11.827394, 7.54371], [-1.413045, 11.827394, 10.561194], [2.962351, 4.040322, 0.0], [2.962351, 4.040322, 3.017484], [2.962351, 4.040322, 6.034968], [2.962351, 4.040322, 9.052452], [-0.109235, 7.778723, 3.017484], [-0.109235, 7.778723, 6.034968], [-0.109235, 7.778723, 9.052452], [1.374997, 1.91109, 1.508742], [1.374997, 1.91109, 4.526226], [1.374997, 1.91109, 7.54371], [1.513877, 9.958215, 1.508742], [1.513877, 9.958215, 4.526226], [1.513877, 9.958215, 7.54371], [1.513877, 9.958215, 10.561194], [4.33982, 1.100389, 0.0], [4.33982, 1.100389, 3.017484], [4.33982, 1.100389, 6.034968], [4.33982, 1.100389, 9.052452], [-1.459147, 10.781283, 3.017484], [-1.459147, 10.781283, 6.034968], [-1.459147, 10.781283, 9.052452], [-0.02691, 4.808947, 1.508742], [-0.02691, 4.808947, 4.526226], [-0.02691, 4.808947, 7.54371], [2.86665, 6.941329, 1.508742], [2.86665, 6.941329, 4.526226], [2.86665, 6.941329, 7.54371], [2.86665, 6.941329, 10.561194], [0.160501, 1.72873, 12.114617], [0.160501, 1.72873, 15.221463], [0.160501, 1.72873, 18.328309], [2.71066, 1.794949, 12.114617], [2.71066, 1.794949, 15.221463], [2.71066, 1.794949, 18.328309], [2.71066, 1.794949, 0.0], [0.06452, 5.763288, 12.114617], [0.06452, 5.763288, 15.221463], [0.06452, 5.763288, 18.328309], [2.80258, 6.080573, 12.114617], [2.80258, 6.080573, 15.221463], [2.80258, 6.080573, 18.328309], [2.80258, 6.080573, 0.0], [0.156439, 10.048913, 12.114617], [0.156439, 10.048913, 15.221463], [0.156439, 10.048913, 18.328309], [2.706598, 10.115132, 12.114617], [2.706598, 10.115132, 15.221463], [2.706598, 10.115132, 18.328309], [2.706598, 10.115132, 0.0], [4.316988, 0.12391, 10.561194], [4.316988, 0.12391, 13.66804], [4.316988, 0.12391, 16.774886], [4.316988, 0.12391, 19.881732], [1.453603, 3.632158, 13.66804], [1.453603, 3.632158, 16.774886], [1.453603, 3.632158, 19.881732], [4.282529, 3.812964, 10.561194], [4.282529, 3.812964, 13.66804], [4.282529, 3.812964, 16.774886], [4.282529, 3.812964, 19.881732], [-1.415429, 8.030898, 13.66804], [-1.415429, 8.030898, 16.774886], [-1.415429, 8.030898, 19.881732], [1.413497, 8.211704, 10.561194], [1.413497, 8.211704, 13.66804], [1.413497, 8.211704, 16.774886], [1.413497, 8.211704, 19.881732], [-1.449889, 11.719952, 13.66804], [-1.449889, 11.719952, 16.774886], [-1.449889, 11.719952, 19.881732], [2.924389, 3.939276, 12.114617], [2.924389, 3.939276, 15.221463], [2.924389, 3.939276, 18.328309], [-0.05729, 7.904585, 12.114617], [-0.05729, 7.904585, 15.221463], [-0.05729, 7.904585, 18.328309], [-0.05729, 7.904585, 0.0], [1.286332, 1.694233, 10.561194], [1.286332, 1.694233, 13.66804], [1.286332, 1.694233, 16.774886], [1.286332, 1.694233, 19.881732], [1.580768, 10.149629, 13.66804], [1.580768, 10.149629, 16.774886], [1.580768, 10.149629, 19.881732], [4.327314, 0.985508, 12.114617], [4.327314, 0.985508, 15.221463], [4.327314, 0.985508, 18.328309], [-1.460214, 10.858353, 12.114617], [-1.460214, 10.858353, 15.221463], [-1.460214, 10.858353, 18.328309], [-1.460214, 10.858353, 0.0], [0.009222, 4.766872, 10.561194], [0.009222, 4.766872, 13.66804], [0.009222, 4.766872, 16.774886], [0.009222, 4.766872, 19.881732], [2.857878, 7.076989, 13.66804], [2.857878, 7.076989, 16.774886], [2.857878, 7.076989, 19.881732]]}, "structure_after_relaxing_A": {"symbols": ["O", "O", "O", "O", "O", "O", "O", "O", "O", "O", "O", "O", "O", "O", "O", "O", "O", "O", "O", "O", "O", "O", "O", "O", "O", "O", "O", "O", "O", "O", "O", "O", "O", "O", "O", "O", "O", "O", "O", "O", "O", "O", "Al", "Al", "Al", "Al", "Ga", "Ga", "Ga", "Ga", "Ga", "Ga", "Ga", "Ga", "Ga", "Ga", "Ga", "Ga", "Ga", "Ga", "Ga", "Ga", "Ga", "Ga", "Ga", "Ga", "Ga", "Ga", "Ga", "Ga", "O", "O", "O", "O", "O", "O", "O", "O", "O", "O", "O", "O", "O", "O", "O", "O", "O", "O", "O", "O", "O", "O", "O", "O", "O", "O", "O", "O", "O", "O", "O", "O", "O", "O", "O", "O", "O", "O", "O", "O", "O", "O", "In", "In", "In", "In", "In", "In", "In", "Al", "Al", "Al", "Al", "Al", "Al", "Al", "Al", "Al", "Al", "Al", "Al", "Al", "Al", "Ga", "Ga", "Ga", "Ga", "Ga", "Ga", "Ga"], "cell": [[5.785, 0.0, 0.0], [-2.9179, 11.843862, 0.0], [0.0, 0.0, 21.435155]], "positions": [[0.197105, 1.872706, -0.112483], [0.168793, 1.974583, 2.988565], [0.157082, 1.990999, 6.034968], [0.212672, 1.874302, 9.136065], [2.767554, 2.097019, 3.015641], [2.77587, 2.116999, 6.034968], [2.75442, 2.055394, 9.08207], [0.042687, 5.757597, -0.019733], [0.022597, 5.84629, 3.000171], [0.026928, 5.853687, 6.034968], [0.049684, 5.890957, 9.049498], [2.800718, 5.85836, 3.033889], [2.831387, 5.894978, 6.034968], [2.80833, 5.863186, 9.058006], [0.12931, 9.988142, -0.091192], [0.124077, 9.800905, 3.009822], [0.114387, 9.785463, 6.034968], [0.126846, 9.829138, 9.050197], [2.717628, 9.960099, 3.007203], [2.722528, 9.902598, 6.034968], [2.716442, 9.969672, 9.082557], [4.299831, 0.097477, 1.480614], [4.29579, 0.057468, 4.526226], [4.304632, 0.079867, 7.557809], [1.594428, 3.845133, 1.491577], [1.608932, 3.893944, 4.526226], [1.596952, 3.874888, 7.546338], [1.537645, 3.747605, 10.458862], [4.088933, 3.963808, 1.531617], [4.114843, 3.992403, 4.526226], [4.118594, 3.983143, 7.515274], [-1.414142, 7.878867, 1.650026], [-1.323788, 7.848258, 4.526226], [-1.332614, 7.845643, 7.51951], [-1.370768, 7.922359, 10.417358], [1.355847, 8.013474, 1.575355], [1.297678, 7.954128, 4.526226], [1.30776, 7.967305, 7.538054], [-1.420486, 11.771844, 1.427548], [-1.413045, 11.827394, 4.526226], [-1.405994, 11.810853, 7.549659], [-1.424653, 11.792325, 10.652661], [2.921849, 3.966761, 0.049947], [2.949064, 4.006401, 3.038365], [2.962351, 4.040322, 6.034968], [2.939021, 3.978507, 8.981795], [-0.101246, 7.800222, 3.054139], [-0.109235, 7.778723, 6.034968], [-0.091798, 7.838586, 8.993034], [1.361383, 1.844373, 1.45329], [1.374997, 1.91109, 4.526226], [1.36361, 1.873583, 7.569872], [1.574878, 10.030971, 1.454982], [1.513877, 9.958215, 4.526226], [1.523266, 9.994616, 7.558862], [1.564877, 10.053492, 10.634842], [4.336145, 1.07428, -0.081044], [4.341926, 1.097355, 3.011482], [4.33982, 1.100389, 6.034968], [4.346305, 1.092555, 9.098215], [-1.443553, 10.795642, 2.992872], [-1.459147, 10.781283, 6.034968], [-1.448102, 10.81141, 9.097044], [-0.043616, 4.756085, 1.517222], [-0.02691, 4.808947, 4.526226], [-0.030794, 4.819743, 7.548233], [2.843391, 6.894078, 1.529597], [2.86665, 6.941329, 4.526226], [2.863945, 6.931209, 7.548444], [2.863311, 6.993283, 10.507281], [0.166364, 1.811354, 12.137003], [0.160501, 1.72873, 15.221463], [0.158817, 1.789868, 18.322671], [2.732571, 1.858376, 12.10312], [2.71066, 1.794949, 15.221463], [2.722448, 1.828964, 18.337483], [2.743205, 2.038822, -0.055691], [0.027494, 5.70089, 12.109541], [0.06452, 5.763288, 15.221463], [-0.007343, 5.700029, 18.359124], [2.814084, 6.108305, 12.127536], [2.80258, 6.080573, 15.221463], [2.750195, 6.070992, 18.302105], [2.802811, 5.885966, -0.033716], [0.134904, 9.990627, 12.166171], [0.156439, 10.048913, 15.221463], [0.151433, 10.014428, 18.327976], [2.749095, 10.051378, 12.195904], [2.706598, 10.115132, 15.221463], [2.715896, 10.102911, 18.307827], [2.743312, 10.05324, -0.114244], [4.305771, 0.110391, 10.649018], [4.31924, 0.118988, 13.669183], [4.316988, 0.12391, 16.774886], [4.31074, 0.08377, 19.806147], [1.482981, 3.647214, 13.654864], [1.453603, 3.632158, 16.774886], [1.530891, 3.7171, 19.980171], [4.193805, 3.920915, 10.351674], [4.279284, 3.792147, 13.65162], [4.282529, 3.812964, 16.774886], [4.15172, 3.893701, 20.090929], [-1.405386, 8.019748, 13.656072], [-1.415429, 8.030898, 16.774886], [-1.458183, 7.95797, 19.883164], [1.345682, 8.046205, 10.488924], [1.389408, 8.194031, 13.659167], [1.413497, 8.211704, 16.774886], [1.395417, 8.148454, 19.884457], [-1.439237, 11.752131, 13.681721], [-1.449889, 11.719952, 16.774886], [-1.427094, 11.780515, 19.84634], [2.971189, 4.00371, 12.050261], [2.924389, 3.939276, 15.221463], [2.95315, 3.97202, 18.376061], [-0.093365, 7.8292, 12.064924], [-0.05729, 7.904585, 15.221463], [-0.071504, 7.846323, 18.342954], [-0.120422, 7.846545, 0.023681], [1.357593, 1.799836, 10.633496], [1.299968, 1.733477, 13.690292], [1.286332, 1.694233, 16.774886], [1.350309, 1.78076, 19.830497], [1.560644, 10.123453, 13.693879], [1.580768, 10.149629, 16.774886], [1.559796, 10.092579, 19.823575], [4.344851, 1.034403, 12.156551], [4.327314, 0.985508, 15.221463], [4.339234, 1.008822, 18.30446], [-1.448159, 10.853938, 12.162389], [-1.460214, 10.858353, 15.221463], [-1.45288, 10.847743, 18.321613], [-1.454665, 10.851354, -0.08736], [0.00048, 4.775263, 10.506587], [0.013372, 4.744906, 13.676391], [0.009222, 4.766872, 16.774886], [-0.024627, 4.703566, 19.930486], [2.851616, 7.090951, 13.677346], [2.857878, 7.076989, 16.774886], [2.822526, 6.977751, 19.908267]]}}, "run_times": ["r²SCAN relaxation of a strained layer in the DFT code, 2 runs (20 atoms): 21 to 49 s each on 16 vCPUs (AMD EPYC).", "r²SCAN bands and permittivity of a strained layer in the DFT code, 2 runs (20 atoms): 59 to 200 s each on 16 vCPUs (AMD EPYC, Intel Xeon).", "r²SCAN, HSE06, dielectric-dependent hybrid and spin–orbit levels of a strained layer in the DFT code, 2 runs (20 atoms): 73 to 144 s each on 16 vCPUs (AMD EPYC).", "r²SCAN relaxation of the superlattice (140 atoms): 97 s on 16 vCPUs (AMD EPYC)."]}